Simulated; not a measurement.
{"formula": "Sr2Pd3InSn4", "space_group": "P-4m2", "property": "Bader charges", "method": {"name": "r²SCAN, with Bader's analysis of the density", "program": "our DFT code", "known_error": "In our tests on over 100 crystals, our DFT code's and VASP's mean charges of an element differed by 0.01 e in the median, and by about 0.3 e at most, in perchlorates, where our DFT code's match a calculation with all the electrons."}, "notes": ["Sites are numbered by element in the order of the structure's list, and are given only where an element's atoms differ by 0.05 e or more.", "A Bader charge is not an oxidation state: in a salt it's usually smaller, and in an alloy it also counts how the atoms share the space.", "Our own script averages the atoms' charges, and gives any maximum of the density on a bond between two like atoms of a non-metal or metalloid to those atoms.", "Electrons between the atoms, as in an electride, count as an atom's unless the density has a maximum there.", "The values leave out spin–orbit coupling."], "structure": {"cell": {"a": 4.581, "c": 11.554}, "sites": [["Sr", "2g", 0, 0.5, 0.2557], ["Pd", "1a", 0, 0, 0], ["Pd", "2g", 0, 0.5, 0.625], ["In", "1b", 0.5, 0.5, 0], ["Sn", "1c", 0.5, 0.5, 0.5], ["Sn", "1d", 0, 0, 0.5], ["Sn", "2g", 0, 0.5, 0.854]], "relaxed_in": "r²SCAN", "starting_structure": "a calculated one from the Alexandria database"}, "values": {"mean_charges_e": {"Sr": 1.41, "Pd": -0.91, "In": 0.08, "Sn": -0.04}, "charges_of_unlike_sites_e": {"Pd1": -0.73, "Pd2": -1.01, "Sn1": 0.2, "Sn2": 0.19, "Sn3": -0.27}, "mean_basin_volumes_Å3": {"Sr": 20.0, "Pd": 24.8, "In": 24.0, "Sn": 26.0}}, "ground_state": {"method": "r²SCAN", "program": "our DFT code", "energy_above_hull_meV_per_atom": 26, "magnetic_order": "none"}, "run_times": {"this_property": ["Our DFT code, r²SCAN single point with Bader charges (10 atoms, 384 k-points): 46 s on 4 vCPUs (AMD EPYC)."]}}